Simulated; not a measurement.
{"formula": "Zr2PdZn", "space_group": "P4/mmm", "property": "plasma frequency and Fermi velocity", "method": {"name": "r²SCAN", "program": "The DFT code and BoltzTraP2 26.3.1", "known_error": "In our tests on 28 metals, its plasma frequencies missed the measured ones by 13% in the median and were mostly too high, most of all in the magnets Fe and FeSn, at 1.7 and 2.6 times the measured."}, "notes": ["BoltzTraP2 interpolated the bands from 147 irreducible k-points. The sums over the Fermi surface are at 300 K, without spin–orbit coupling. The plasma frequency is Drude's, unscreened. All electrons are taken to have one mean free path λ, which isn't calculated. Correlations that make electrons heavier are left out.", "These are the figures of the magnetic order that is given, and can change much with that order."], "caution": "The crystal's structure or ground state is in some doubt; see the notes after the results.", "structure": {"cell": {"a": 4.481, "c": 3.688}, "sites": [["Zr", "2e", 0, 0.5, 0.5], ["Pd", "1a", 0, 0, 0], ["Zn", "1c", 0.5, 0.5, 0]], "relaxed_in": "r²SCAN", "starting_structure": "a calculated one from the Alexandria database"}, "values": {"plasma_frequency_eV": 4.11, "rms_fermi_velocity_1e5_m_per_s": 4.31, "resistivity_times_mean_free_path_1e-16_ohm_m2": 13.1, "lowest_plasma_frequency_eV": 4.08, "highest_plasma_frequency_eV": 4.16, "resistivity_times_mean_free_path_along_best_axis_1e-16_ohm_m2": 12.9, "resistivity_times_mean_free_path_along_worst_axis_1e-16_ohm_m2": 13.6}, "ground_state": {"method": "r²SCAN", "program": "dft", "energy_above_hull_meV_per_atom": 74, "magnetic_order": "antiferromagnetic", "kind_of_order_is_decided_in_this_method": false}, "notes_on_the_results": {"notes": ["The plasma frequency is 4.08 eV in the ab plane and 4.16 along c, with a root mean square of 4.11. On their own k-mesh, these sums have 0.64 states per eV and atom at the Fermi level.", "The resistivity times λ is 12.9 × 10⁻¹⁶ Ω m² in the ab plane and 13.6 along c, with a harmonic mean of 13.1.", "The remaining notes are on the crystal's structure and ground state.", "The magnetic order is undecided, since the lowest states are too close to rank with confidence. Only some starts reach its moments, and DFT often gives such a metal moments that the real one lacks, so this one's may not be real."]}, "run_times": {"this_property": ["r²SCAN single point with band energies, 3 runs (8 atoms, 1,440 k-points, spin-polarised): from 25 s (bands at 65 k-points) to 33 s (bands at 320 k-points) on 16 vCPUs (AMD EPYC), summing to 85 s.", "BoltzTraP2, band interpolation and Boltzmann transport, 2 runs (8 atoms, 18 bands): 7 s (65 irreducible k-points) and 11 s (147 irreducible k-points) on 4 vCPUs (Intel Xeon).", "Together these used 24 vCPU-minutes."]}}